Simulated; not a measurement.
{"formula": "Ba2YbBiO6", "space_group": "R-3", "property": "a calculation that gave no result", "of": {"calculation": "harmonic phonons", "settings": {"functional": "r2SCAN"}}, "method": {"name": "harmonic phonons, for the crystal as relaxed in r²SCAN", "program": "dft"}, "notes": ["The remaining notes are on the crystal's structure and ground state.", "r²SCAN binds trivalent Yb too weakly, by about 0.6 eV for each Yb atom beyond its usual error, and divalent YbCl₂ by 0.4, in our tests against measurement. It also puts Yb's filled 4f levels too high, which narrows the gap of a compound of divalent Yb or closes it.", "Beside the open 4f shell of trivalent Ce, Eu or Yb, the gap in r²SCAN usually opens at the 4f levels, and was 4 to 8 times too narrow in our tests on five oxides.", "With spin–orbit coupling a gap in r²SCAN is usually too narrow, so it needn't be nearer the real one than the gap without.", "r²SCAN can choose the wrong magnetic order, or give one to a crystal that really has none."], "structure": {"cell": {"a": 6.056, "c": 14.709}, "sites": [["Ba", "6c", 0, 0, 0.2504], ["Yb", "3a", 0, 0, 0], ["Bi", "3b", 0, 0, 0.5], ["O", "18f", 0.0079, 0.4654, 0.2486]], "relaxed_in": "r²SCAN", "starting_structure": "a calculated one from the Materials Project"}, "ground_state": {"method": "r²SCAN", "program": "dft", "energy_above_hull_meV_per_atom": 0, "magnetic_order": "antiferromagnetic"}, "notes_on_the_results": {"notes": ["It was stopped before it finished."]}, "run_times": {"this_calculation": ["r²SCAN single point, with its SCF unconverged, 167 runs (spin-polarised): from 7.5 min (20 atoms, 192 k-points) to 96 min (40 atoms, 96 k-points) on 16 vCPUs (AMD EPYC), summing to 122 h.", "r²SCAN single point, 106 runs (spin-polarised): from 6.3 min (20 atoms, 192 k-points) to 48 min (40 atoms, 96 k-points) on 32 vCPUs, summing to 35 h.", "r²SCAN single point, 17 runs (spin-polarised): from 5.2 min (20 atoms, 192 k-points) to 46 min (40 atoms, 96 k-points) on 16 vCPUs (AMD EPYC), summing to 4.7 h.", "PBEsol+U single point, 3 runs (20 atoms, spin-polarised): from 24 s (18 k-points, light settings) to 4.2 min (36 k-points) on 4 vCPUs (AMD EPYC), summing to 6.0 min.", "PBEsol+U single point (20 atoms, 120 k-points, spin-polarised): 81 s on 16 vCPUs (AMD EPYC).", "PBEsol+U search for the lowest filling of the orbitals (20 atoms, 8 k-points, spin-polarised, light settings): 3.0 min on 4 vCPUs (AMD EPYC).", "PBEsol+U relaxation (20 atoms, 36 k-points, spin-polarised, 7 steps): 2.6 min on 16 vCPUs (AMD EPYC).", "Together these used 3154 vCPU-hours."]}}